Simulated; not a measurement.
{"material": "C2/c Ta₂O₅(111) on Fm-3m Ni(110)", "what": "A dielectric film's permittivity, and the inverse capacitance of its ideal interface, calculated in r²SCAN+rVV10", "check_against_measurements": "The interface capacitance from this method failed its check against measurements, so it is only an ideal, abrupt interface's and shouldn't be taken for a real device's. On six measured capacitors it did worse than guessing, being about 60 m²/F too low for two of amorphous Al₂O₃, for which sapphire stood in, and from 7 too low to 9 too high for the others. The permittivities were far better than guessing, but also missed the bars that were set beforehand: the static one through a few crystals with soft modes, and the electronic one narrowly.", "cell": {"method": "Both lattices are from r²SCAN+rVV10 in VASP, and the electrode is strained to fit the film. This is the pair's smallest fit, whose faces needn't be those that would grow. The learned potential PET-MAD, with D3's dispersion, relaxed 32 placings and chose the endings and how the two lie. The potential has no spin, so it held the electrode rigid, with stand-ins for any Fe or Co. r²SCAN+rVV10 in our DFT code then relaxed the stack to 0.01 eV/Å, within any symmetry that it nearly had, and with the electrode's last 3 Å held where that potential left it. In DFT the electrode started as a ferromagnet. It wasn't searched for unstable modes, and nothing tests whether the two would react.", "film": {"bulk_lattice_lengths_A": [12.798, 4.838, 5.511], "atoms": 98, "thickness_between_outer_atoms_A": 22.4, "plane_at_the_interface_before_relaxing": "2 O"}, "electrode": {"bulk_lattice_lengths_A": [3.469, 3.469, 3.469], "atoms": 48, "thickness_between_outer_atoms_A": 8.7, "plane_at_the_interface_before_relaxing": "6 Ni", "strain_in_the_plane": "+2.1% and −3.9%"}, "shortest_distance_across": "1.94 Å, from the electrode's Ni to the film's O"}, "warnings": ["This is the B form of Ta₂O₅, which is made under pressure, and not the form of usual films."], "definitions": "The permittivity is along the film's normal. For a film of thickness t, 1/C per area is t/(ε ε₀) plus this one interface's inverse capacitance, and a capacitor's other interface adds its own. t counts from where the film would begin if all its atoms had the density of its middle, and each Å by which that plane is moved into the film adds 11.29/ε m²/F. A negative value only means that the film acts thinner than t. The added oxide thickness is the same quantity in Å of SiO₂. The electrode's imperfect screening is included. A small part of that, the Fermi level's rise within its bands, was worked out from its levels outside the program. Here t counts from 0.81 Å above the electrode's highest atom. Our DFT code's own output counts t from the input's dielectric_boundary, midway between the two sides, and lacks that small part, so it prints another value.", "with_relaxed_ions": {"method": "r²SCAN+rVV10, on 4×4 k-points with 0.15 eV of Gaussian smearing. A charged sheet over the film draws in 3×10¹² electrons per cm², and the values come from a straight line through the potential's change in the film. The ions relax in its field, at 0 K, with the film free along its normal and in shear but clamped in its plane. Constant forces cancel those that the first relaxation left.", "program": "Our DFT code (PAW, 500 eV)", "known_error": "The permittivity was a median of 4% from measurements at room temperature, on 39 crystals, but four of the five measured above 30 came out 18 to 110% too high. The inverse capacitance failed its check, and in trials on about 40 stacks a thicker film, a tighter relaxation or an electrode's finer k-mesh moved it by up to 0.8 m²/F, but for one that then fell into another structure.", "warnings": ["Some of these results are doubtful; see the notes after them."], "why_null": "The film is too thin or uneven for one permittivity, which varies by 7% in its middle.", "moment_of_the_cell_bohr_magnetons": 36.6, "errors_from_the_lines_bend_and_any_leak_alone": {"permittivity": 2.0, "inverse_capacitance_m2_per_F": 0.4}, "static_permittivity": null, "inverse_interface_capacitance_m2_per_F": -0.9, "added_oxide_thickness_A": -0.3, "notes_on_the_results": {"warnings": ["The gate stack's results may be inaccurate because the permittivity varies by 6.6% near the middle of the film. Use a thicker film of one material."]}}, "with_frozen_ions": {"method": "r²SCAN+rVV10, on 4×4 k-points with 0.15 eV of Gaussian smearing. A charged sheet over the film draws in 3×10¹² electrons per cm², and the values come from a straight line through the potential's change in the film. The ions are frozen.", "program": "Our DFT code (PAW, 500 eV)", "known_error": "The permittivity was 5% too high on average, against 36 measured crystals. This inverse capacitance wasn't compared with measurements. A k-mesh twice as fine moved it by up to 0.3 m²/F on ten electrodes. VASP repeated it within 0.5 on five of the six stacks that had a value in both codes.", "moment_of_the_cell_bohr_magnetons": 36.6, "errors_from_the_lines_bend_and_any_leak_alone": {"permittivity": 0.03, "inverse_capacitance_m2_per_F": 0.2}, "electronic_permittivity": 4.98, "inverse_interface_capacitance_m2_per_F": -2.0, "added_oxide_thickness_A": -0.7}, "bulk_crystal": {"method": "The dielectric response of the film's bulk crystal in r²SCAN+rVV10, along the film's normal, at 0 K and in a fixed cell", "program": "our DFT code", "known_error": "Against measurements, the electronic value was 5% too high on average (41 crystals). The static one was a median of 5% off (43), but up to 60% too high where a mode is soft, and over three times too high in rutile.", "pressure_at_this_lattice_GPa": 0.1, "static_permittivity": 26.0, "electronic_permittivity": 5.01}, "structure": {"about": "As relaxed above. The first 98 atoms are the film's.", "cell_in_the_plane_A": [[6.841, 0.0], [-0.434, 7.32]], "symbols": "O O O Ta O Ta O O Ta O Ta O O O O O O Ta O Ta O O Ta O Ta O O O O O O Ta O Ta O O Ta O Ta O O O O O O Ta O Ta O O Ta O Ta O O O O O O Ta O Ta O O Ta O Ta O O O O O O Ta O Ta O O Ta O Ta O O O O O O Ta O Ta O O Ta O Ta O O O Ni Ni Ni Ni Ni Ni Ni Ni Ni Ni Ni Ni Ni Ni Ni Ni Ni Ni Ni Ni Ni Ni Ni Ni Ni Ni Ni Ni Ni Ni Ni Ni Ni Ni Ni Ni Ni Ni Ni Ni Ni Ni Ni Ni Ni Ni Ni Ni", "positions_A": "5.33 2.04 38.35; 1.38 2.72 38.21; -0.01 7.23 37.74; 5.39 0.23 37.55; 3.40 0.18 37.59; 5.08 3.67 37.38; 4.84 5.45 37.89; 1.71 5.13 36.92; 1.50 6.93 36.58; 3.60 3.19 36.42; 1.64 3.21 36.57; -0.37 3.73 36.15; 5.51 0.72 35.83; 1.26 1.44 35.66; 0.05 6.29 35.00; 2.62 6.94 34.90; 1.66 4.06 34.39; -0.29 4.59 34.10; 4.61 4.65 34.18; -0.06 0.86 34.17; 6.38 2.61 33.79; 3.51 2.07 33.60; 3.20 3.84 33.19; 5.33 0.05 33.20; 3.44 0.14 33.18; 1.38 0.68 32.87; -0.02 5.14 32.39; 2.58 5.71 32.32; 1.80 3.25 31.68; 4.36 3.84 31.56; 3.42 0.94 31.16; 1.40 1.50 30.86; 6.33 1.57 30.86; 1.22 5.13 30.81; 0.88 6.88 30.41; 4.82 6.30 30.29; 4.92 0.74 29.88; -0.20 4.29 29.84; 4.74 4.37 29.85; 2.71 4.91 29.55; 1.74 2.03 29.14; 4.31 2.61 29.02; 3.53 0.15 28.39; 6.10 0.73 28.27; 4.72 5.17 27.84; 2.70 5.72 27.56; 0.79 5.79 27.55; 2.92 2.03 27.54; 2.59 3.78 27.11; -0.29 3.20 26.99; 6.23 4.96 26.56; 1.52 1.19 26.55; 6.45 1.27 26.55; 4.42 1.81 26.26; 3.04 6.26 25.84; 5.61 6.83 25.72; 4.82 4.37 25.09; 0.55 4.95 24.95; 6.44 2.07 24.55; 4.41 2.62 24.26; 2.50 2.69 24.26; 4.22 6.25 24.23; 4.32 0.69 23.81; 1.43 0.09 23.70; 1.09 1.85 23.28; 2.81 5.40 23.25; 0.91 5.49 23.23; 5.72 6.03 22.96; 4.77 3.15 22.54; 0.50 3.72 22.41; 6.56 1.27 21.79; 2.29 1.84 21.68; 0.89 6.29 21.25; 5.71 6.83 20.96; 3.80 6.91 20.99; 5.94 3.14 20.93; 5.62 4.90 20.50; 2.72 4.31 20.38; 2.41 6.08 19.96; 4.53 2.31 19.95; 2.62 2.39 19.98; 0.60 2.91 19.65; 6.48 0.07 19.23; 2.21 0.65 19.13; 1.00 5.49 18.53; 3.62 6.16 18.43; 2.59 3.12 17.91; 0.56 3.76 17.65; 5.53 3.78 17.61; 0.83 0.09 17.65; 0.50 1.83 17.04; 4.61 1.30 17.03; 4.01 3.06 16.64; 5.89 6.56 16.57; 3.89 6.75 16.69; 1.93 7.07 16.50; 0.90 4.38 15.96; 3.71 4.89 16.08; 0.81 5.64 6.00; 2.60 4.42 7.24; 0.81 5.64 8.48; 6.01 4.42 9.72; 0.82 5.64 10.93; 5.98 4.42 12.21; 0.81 5.65 13.31; 6.23 4.37 14.66; 4.23 5.64 6.00; 6.02 4.42 7.24; 4.23 5.64 8.48; 2.60 4.42 9.72; 4.23 5.64 10.94; 2.63 4.41 12.20; 4.23 5.65 13.48; 2.45 4.45 14.68; 1.10 0.76 6.00; 2.45 6.86 7.24; 1.10 0.76 8.48; 5.87 6.86 9.72; 1.10 0.76 10.94; 5.83 6.86 12.21; 1.08 0.79 13.35; 5.96 6.81 14.63; 4.52 0.76 6.00; 5.87 6.86 7.24; 4.52 0.76 8.48; 2.45 6.86 9.72; 4.53 0.76 10.95; 2.48 6.86 12.21; 4.54 0.74 13.54; 2.30 6.95 14.60; 0.96 3.20 6.00; 2.74 1.98 7.24; 0.96 3.20 8.48; 6.16 1.98 9.72; 0.95 3.20 10.93; 6.12 1.99 12.23; 0.97 3.17 13.34; 6.26 1.94 14.69; 4.38 3.20 6.00; 6.16 1.98 7.24; 4.38 3.20 8.48; 2.75 1.98 9.72; 4.39 3.20 10.96; 2.78 1.98 12.18; 4.41 3.19 13.60; 2.69 2.02 14.59"}, "run_times": ["structure search with the learned potential PET-MAD and D3 (146 atoms): 308 s on 16 vCPUs (AMD EPYC).", "r²SCAN+rVV10 relaxation of the stack in our DFT code (146 atoms): 3,581 s on 32 vCPUs (AMD EPYC).", "r²SCAN+rVV10 gating of the stack with frozen ions in our DFT code (146 atoms): 3,193 s on 60 vCPUs (Intel Xeon).", "r²SCAN+rVV10 gating of the stack with relaxed ions in our DFT code (146 atoms): 6,044 s on 60 vCPUs (AMD EPYC).", "r²SCAN+rVV10 dielectric response of the bulk crystal in our DFT code (14 atoms): 169 s on 16 vCPUs (AMD EPYC)."]}